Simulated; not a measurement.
{"formula": "LiCl", "space_group": "Fm-3m", "property": "the optical frequencies, with the atoms that move in each", "method": {"name": "lattice dynamics at Γ, starting from the crystal as relaxed in vdW-DF-cx", "program": "VASP 6.6.1", "run_in": "vdW-DF-cx", "as_run": ["VASP calculated the vibrations at Γ from displacements in vdW-DF-cx, for the relaxed crystal."], "in_general": "The harmonic frequencies at the zone centre of the primitive cell are calculated in the ground state's own method and magnetic order, for a metal or an insulator. They leave out the longitudinal shift, anharmonicity and the rest of the zone, so they can't show that a crystal is stable. Against 15 or more crystals' measurements, r²SCAN's and HSE06's highest frequency was typically 2 or 3% off, more if soft. Our DFT code gives the force constants, or VASP the forces on displaced atoms, from which our own scripts take them. The scripts impose the crystal's symmetry and the acoustic sum rule, and find the modes."}, "notes": ["VASP calculated the vibrations at Γ from displacements in vdW-DF-cx, for the relaxed crystal."], "structure": {"cell": {"a": 5.101}, "sites": [["Li", "4a", 0, 0, 0], ["Cl", "4b", 0.5, 0.5, 0.5]], "relaxed_in": "vdW-DF-cx", "starting_structure": "a measured one from the Crystallography Open Database"}, "values": {"lowest_optical_vibration_at_Γ_in_cm⁻¹": 216, "highest_vibration_at_Γ_without_the_longitudinal_shift_in_cm⁻¹": 216}, "notes_on_the_results": {"notes": ["Optical vibrations at Γ in cm⁻¹: 216 (×3). Its kinetic energy is 84% Li and 16% Cl. In a polar crystal these are the transverse frequencies.", "Each element's frequency in cm⁻¹, if one of its atoms moved in every primitive cell, all in step, with the other atoms held, as a root mean square over sites and directions: Li 198 and Cl 88. That leaves out the forces between an atom and its own copies, the nearest 3.6 Å away, so an atom that moved alone could be far faster. The root mean square of all the frequencies at Γ, with the three acoustic ones as zero, is 153 cm⁻¹."]}, "run_times": {"this_calculation": ["VASP, vdW-DF-cx forces in one displaced cell for Γ phonons, 2 runs (2 atoms, 7×7×7 k-mesh): 13 to 14 s each on 16 vCPUs (Intel Xeon)."]}}